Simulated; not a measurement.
{"formula": "KTi2F7", "space_group": "P2/m", "property": "surface energy and band edges", "of": {"face": "(1 0 1)", "termination": "F, with F at 0.09 Å and KTi2F3 at 1.26 Å beneath it as cut"}, "method": {"name": "r²SCAN+U (U = 1.4 eV on Ti) on a slab", "program": "dft"}, "notes": ["The cut breaks 9.6 Ti–F (1.99 to 2.12 Å) bonds per nm², for the two new faces together.", "In the slab, the orbitals that have a U started from the crystal's own filling. The free atoms were slightly shaken. The outer ions' other fillings weren't searched, and one may lie lower.", "The slab is bare and stoichiometric. A learned potential (PET-OMat) chose its cut and starting positions, from which r²SCAN+U relaxed it.", "The remaining notes are on the crystal's structure and ground state.", "In our tests on five chlorides and bromides, the gap in r²SCAN with a U was up to 1.5 eV too narrow. We have tested no fluoride, whose gap may be several eV too narrow.", "r²SCAN+U can choose the wrong magnetic order, or give one to a crystal that really has none.", "A U can give moments to a compound with one d electron that really has none, as it does the metal SrVO₃, and VO₂, whose ions really pair.", "With a U, an order of the d orbitals can distort a crystal far more than it really does."], "caution": "Some of these results are doubtful; see the notes after them.", "values": {"surface_energy_J_per_m2": null, "ionisation_energy_eV": null, "electron_affinity_eV": null}, "structure": {"cell": {"a": 6.02, "b": 4.002, "c": 6.183, "beta": 116.64}, "sites": [["K", "1a", 0, 0, 0], ["Ti", "2n", 0.3085, 0.5, 0.6955], ["F", "1h", 0.5, 0.5, 0.5], ["F", "2m", 0.2975, 0, 0.6996], ["F", "2n", 0.0339, 0.5, 0.3296], ["F", "2n", 0.3374, 0.5, 0.0549]], "relaxed_in": "r²SCAN+U (U = 1.4 eV on Ti)", "starting_structure": "a calculated one from the Materials Project", "slab": {"atoms": 80, "thickness_A": 12.8, "surface_cell": {"a": 8.0, "b": 11.13, "gamma": 68.9}}}, "ground_state": {"method": "r²SCAN+U", "program": "dft", "energy_above_hull_meV_per_atom": 3, "magnetic_order": "antiferromagnetic"}, "notes_on_the_results": {"notes": ["The slab, or the cell that it's set against, may not have kept the crystal's state of spins and orbitals. So its figures are unreliable, and none is given as a value.", "The remaining notes are on the crystal's structure and ground state.", "The crystal's relaxation began in space group Cmmm with 10 atoms in the primitive cell, and didn't keep that symmetry."], "on_the_method": {"known_error": "None applies, since it gives no value."}}, "run_times": {"this_property": ["The learned potential PET-OMat, first guess at the structure, which DFT may not use (20 atoms): 9 s on 4 vCPUs (Intel Xeon).", "The learned potential PET-OMat, screening and relaxations of candidate slabs, 4 runs: from 90 s (at most 96 atoms, 1 face) to 7.5 min (at most 96 atoms, 10 faces) on 16 vCPUs, summing to 17 min.", "r²SCAN+U relaxation in a fixed cell, 6 runs (spin-polarised): from 38 s (20 atoms, 45 k-points, 7 steps) to 4.4 min (80 atoms, 4 k-points, cell with vacuum, 13 steps) on 16 vCPUs (AMD EPYC), summing to 12 min.", "r²SCAN+U single point, 5 runs (spin-polarised): from 10 s (20 atoms, 60 k-points) to 65 s (80 atoms, 6 k-points, cell with vacuum) on 16 vCPUs (AMD EPYC), summing to 2.8 min.", "r²SCAN+U single point, 2 runs (20 atoms, spin-polarised): 23 s (45 k-points) and 25 s (48 k-points) on 4 vCPUs.", "r²SCAN+U single point with band energies (20 atoms, 30 k-points, bands at 1 k-point, spin-polarised): 20 s on 4 vCPUs (Intel Xeon).", "HSE06 single point with band energies (20 atoms, 30 k-points, bands at 3 k-points, spin-polarised): 38 s on 16 vCPUs (AMD EPYC).", "Together these used 8.7 vCPU-hours.", "These runs were for 3 cuts of its faces together."]}}